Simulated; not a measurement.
{"formula": "TlGaSiF6", "space_group": "P3m1", "property": "band gap", "method": {"name": "HSE06, without phonons or spin–orbit coupling, but for the values that name the coupling", "program": "dft", "known_error": "In our tests on ten halides of Tl or Pb, HSE06 without spin–orbit coupling missed the measured gap by 0.3 eV on average, either way."}, "notes": ["The change that spin–orbit coupling makes to the gap is from HSE06 made self-consistent with it.", "In our tests on five halides of Tl or Pb, HSE06's gap with the coupling was 0.4 to 1.0 eV narrower than the measured one."], "structure": {"cell": {"a": 5.634, "c": 5.041}, "sites": [["Tl", "1a", 0, 0, 0], ["Ga", "1b", "1/3", "2/3", 0.4694], ["Si", "1c", "2/3", "1/3", 0.6195], ["F", "3d", 0.5231, 0.4769, 0.8132], ["F", "3d", 0.8097, 0.1903, 0.4303]], "relaxed_in": "r²SCAN", "starting_structure": "a calculated one from the Alexandria database"}, "values": {"band_gap_eV": 5.74, "gap_type": "indirect", "valence_top_at": "H", "conduction_bottom_at": "K", "least_direct_gap_eV": 5.78, "least_direct_gap_at": "K", "band_gap_with_spin_orbit_eV": 5.38, "least_direct_gap_with_spin_orbit_eV": 5.42}, "ground_state": {"method": "r²SCAN", "program": "dft", "energy_above_hull_meV_per_atom": 61, "band_gap_eV": 5.04, "band_gap_with_spin_orbit_eV": 4.68, "magnetic_order": "none"}, "run_times": {"this_property": ["HSE06 single point with band energies (9 atoms, 48 k-points, bands at 2 k-points): 18 s on 16 vCPUs (Intel Xeon).", "HSE06 single point (9 atoms, 36 k-points): 7 s on 16 vCPUs (Intel Xeon).", "HSE06+SOC single point (9 atoms, 36 k-points): 56 s on 16 vCPUs (Intel Xeon).", "Together these used 22 vCPU-minutes."]}}